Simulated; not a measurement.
{"formula": "Ba2Pd6CuSb", "space_group": "C2/m", "property": "electric field gradients and quadrupole couplings", "method": {"name": "r²SCAN", "program": "our DFT code", "known_error": "In our tests on 74 crystals, 83 quadrupole couplings of various elements lay typically 10% from the measured ones, and within 25% four times in five, though small ones can be far off."}, "notes": ["The gradients are for atoms at rest. Vzz is the tensor's principal value of largest size. A coupling is the size of eQVzz/h, for the isotope's tabulated quadrupole moment Q (Stone, IAEA, INDC(NDS)-0833, 2021). A site's number counts its element's sites in the structure's order.", "Spin–orbit coupling is left out, which can move the gradients at and beside Sb. In our tests it moved some heavy elements' by next to nothing, and Bi's in Bi₂Se₃ by over half."], "caution": "Some of these results are doubtful; see the notes after them.", "structure": {"cell": {"a": 12.544, "b": 5.665, "c": 8.582, "beta": 132.5}, "sites": [["Ba", "4i", 0.2638, 0, 0.7198], ["Pd", "4i", 0.2452, 0, 0.1038], ["Pd", "8j", 0.0199, 0.2396, 0.7676], ["Cu", "2a", 0, 0, 0], ["Sb", "2d", 0, 0.5, 0.5]], "relaxed_in": "r²SCAN", "starting_structure": "a calculated one from the Alexandria database"}, "values": {"sites": {"Ba": {"Vzz_1e21_V_per_m2": 1.79, "asymmetry": 0.33, "isotope": "137Ba", "quadrupole_coupling_size_MHz": 10.2, "highest_NQR_line_MHz": 5.19}, "Pd1": {"Vzz_1e21_V_per_m2": -7.87, "asymmetry": 0.44, "isotope": "105Pd", "quadrupole_coupling_size_MHz": 126, "highest_NQR_line_MHz": 36.4}, "Pd2": {"Vzz_1e21_V_per_m2": -9.33, "asymmetry": 0.33, "isotope": "105Pd", "quadrupole_coupling_size_MHz": 149, "highest_NQR_line_MHz": 43.7}, "Cu": {"Vzz_1e21_V_per_m2": -5.65, "asymmetry": 0.29, "Vzz_axis": "at 37° to its shortest bond (to Pd)", "isotope": "63Cu", "quadrupole_coupling_size_MHz": 30.0, "highest_NQR_line_MHz": 15.2}, "Sb": {"Vzz_1e21_V_per_m2": -12.8, "asymmetry": 0.14, "isotope": "121Sb", "quadrupole_coupling_size_MHz": 168, "highest_NQR_line_MHz": 50.0}}}, "ground_state": {"method": "r²SCAN", "program": "our DFT code", "energy_above_hull_meV_per_atom": 75, "magnetic_order": "none"}, "notes_on_the_results": {"notes": ["By Löwdin's projections, Cu's d orbitals hold 9.75 electrons, and dxy + dx²−y² − (dxz + dyz)/2 − dz² is +0.05, with z along the axis of Vzz. These counts move charge from anions to cations, so they compare only between sites with like neighbours, and to about 0.03 electron. A positive imbalance makes Vzz more positive, but uneven p orbitals, which aren't counted, often outweigh it.", "The gradient at Pd1 and Pd2 is what is left of large parts that cancel. In our repeats of gradients over 0.3 × 10²¹ V/m² that passed our other checks, our DFT code's and VASP's sizes differed by over a quarter at 3 of 36 sites of Pd and 12 of 55 of Pt.", "At Ba, Pd1, Pd2 and Sb, a coarser mesh of k-points may change the gradient by up to a quarter, or by 0.04 × 10²¹ V/m² where it is small."]}, "run_times": {"this_property": ["Our DFT code, r²SCAN single point with electric field gradients, 2 runs (10 atoms): 22 s (864 k-points) and 80 s (2,025 k-points) on 16 vCPUs.", "Our DFT code, r²SCAN single point (10 atoms, 384 k-points): 17 s on 16 vCPUs (AMD EPYC).", "Together these used 32 vCPU-minutes."]}}